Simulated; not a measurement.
{"material": "Sc on BAs(001)", "family": "semiconductors under one contact", "design": {"semiconductor": "BAs", "face": "(001)", "contact": "Sc"}, "name": "Sc on BAs(001)", "semiconductor": "BAs", "semiconductor_face": "(001)", "contact": "Sc", "contact_structure": "hcp", "contact_space_group": "P6_3/mmc", "spin": "none, so any magnetic order is left out", "terminating_element": null, "segregated_element": null, "method": "Periodic cells of alternating semiconductor and contact, each with two interfaces and its own orientation of the contact, which takes the strain. The learned potential PET-MAD chose each cell's endings and arrangement. Our DFT code then relaxed all but the semiconductor's middle in r²SCAN (PAW, 480 eV). A barrier joins r²SCAN's Fermi level to the bulk's HSE06 band edges through the electrostatic potential in that middle, with spin–orbit coupling in the valence edge. It and the interface energy are means of the cell's two interfaces. The interface energy is against the bulk semiconductor and the strained contact, whose strain energy is the learned potential's, at the chemical potentials given, which are in the middle of any range that is left free, and against the pure element for any added atoms. That with no reservoir has each cell at the potentials that favour it least, of those that the two crystals allow. A relaxation has settled once its forces are under 0.12 eV/Å and the next step promises under 0.03 eV, or once they are under 0.35 eV/Å and two steps have gained under 0.03 eV.", "check_against_measurements": {"summary": "The calculated electron barriers were compared with 84 published values, for cleanly laid metals and a few silicides on 16 semiconductors, and their difference between two semiconductors under one contact was 0.42 eV off (root mean square), or 0.38 eV without two partly finished cases. Diamond, SiC, GaN and ZnO were then set aside, as their barriers had been 0.6 to 1.2 eV off in separate checks of changing the contact, and on the other eleven it was 0.30 eV off, against 0.58 eV for predicting none, with barriers that were 0.16 eV too low on average, and nearly 0.4 eV on ZnS, ZnTe and CdTe. The difference between two contacts on one III–V crystal was worse than predicting none, and so was that between two nitrides or other such compounds on Si or Ge. On Ge, counting a later comparison, six of the seven contacts that were calculated under 0.35 eV measure 0.49 to 0.60. The ordered alloys, InAs, GaSb, AlSb, AlP, BP, BAs, BeTe, CdSe, the polar faces of CdS, compound contacts on any of these but Si and Ge, hole barriers, interface energies and the effect of changing the face are unchecked.", "properties": {"electron barrier": {"bar": "missed, with an error in a change of 0.42 eV, against a bar of 0.40 and 1.50 for predicting no change, once two partly finished cases are counted", "least_change_taken_as_resolved": "0.45 eV"}}, "failed": {"a barrier's change between two contacts on one III–V crystal": "an error in a change of 0.22 eV, against a bar of 0.40 and 0.17 for predicting no change", "a barrier's change between two nitrides or other such compounds on Si or Ge": "an error in a change of 0.36 eV, against a bar of 0.40 and 0.26 for predicting no change"}}, "notes": ["arsenic's chemical potential is against its layers as r²SCAN relaxed them, which lie much further apart than in grey arsenic", "every interface is clean and at 0 K; the search lets the outer 3 to 4 Å of each crystal mix, which for a reactive metal can take up most or all of the contact, as that may be only 11 Å thick", "the search is short and can miss the lowest arrangement, and the barriers have no image lowering or band bending", "the k-mesh is shifted to leave out the zone's centre, so states at a band's very edge aren't sampled; a negative barrier means that the Fermi level lies in the band, and its size is rough", "VASP supplied the band edges' small steps from the k-mesh to the true extrema, and the spin–orbit shift"], "caution": "Some of these results are doubtful; see the notes after them.", "electron_barrier_eV": 0.75, "hole_barrier_eV": 1.01, "hse06_band_gap_eV": 1.76, "interface_energy_J_per_m2": -2.77, "interface_energy_with_no_reservoir_J_per_m2": -2.65, "values_are": "means over the cells", "cells_without_a_result": 0, "barrier_standard_error_eV": 0.14, "barrier_standard_error_is": "from the 0.14 eV by which such a contact's cells usually scatter", "chemical_potentials_against_the_elements_eV": {"B": -0.1, "As": -0.1, "Sc": 0.0}, "cells": [{"contact_face": "(10-10)", "contact_strains_percent": [1.7, -2.1], "area_angstrom2": 68.7, "formula": "As58B48Sc40", "electron_barrier_eV": 0.75, "hole_barrier_eV": 1.01, "interface_energy_J_per_m2": -2.77, "rough_electron_barriers_at_the_semiconductors_upper_and_lower_faces_from_the_field_in_its_middle_eV": [0.67, 0.82], "k_mesh": [4, 4, 1], "largest_force_eV_per_angstrom": 0.067, "relaxation_settled": true, "thickest_mixed_layer_angstrom": 5.3, "contact_atoms": 40, "contact_atoms_over_3.6_angstrom_from_the_semiconductors": 8, "structure_from_the_learned_potential": {"lattice_angstrom": [[6.769, 0.0, 0.0], [0.0, 10.154, 0.0], [-2.049, 4.331, 35.239]], "species": ["Sc", "Sc", "Sc", "Sc", "As", "As", "Sc", "Sc", "Sc", "Sc", "Sc", "Sc", "Sc", "Sc", "As", "As", "As", "As", "As", "As", "B", "B", "B", "B", "B", "B", "As", "As", "As", "As", "As", "As", "B", "B", "B", "B", "B", "B", "As", "As", "As", "As", "As", "As", "B", "B", "B", "B", "B", "B", "As", "As", "As", "As", "As", "As", "B", "B", "B", "B", "B", "B", "As", "As", "As", "As", "As", "As", "B", "B", "B", "B", "B", "B", "As", "As", "As", "As", "As", "As", "B", "B", "B", "B", "B", "B", "As", "As", "As", "As", "As", "As", "B", "B", "B", "B", "B", "B", "As", "As", "As", "As", "As", "As", "B", "B", "B", "B", "B", "B", "Sc", "As", "Sc", "Sc", "Sc", "Sc", "As", "As", "Sc", "As", "As", "Sc", "Sc", "Sc", "Sc", "As", "As", "Sc", "Sc", "As", "Sc", "Sc", "Sc", "Sc", "Sc", "Sc", "Sc", "Sc", "Sc", "Sc", "Sc", "Sc", "Sc", "Sc", "Sc", "Sc"], "cartesian_positions_angstrom": [[5.087, 9.167, -13.046], [5.071, 4.392, -13.047], [1.702, 4.387, -13.038], [1.715, 9.154, -13.054], [0.01, 6.777, -12.893], [3.381, 6.779, -12.87], [3.384, 1.701, -12.106], [0.008, 1.702, -12.111], [5.079, 6.775, -10.719], [1.688, 6.774, -10.71], [5.076, 10.01, -10.004], [5.078, 3.536, -10.007], [1.692, 10.01, -10.008], [1.694, 3.534, -10.004], [6.769, 1.695, -9.096], [3.385, 1.695, -9.095], [6.768, 8.318, -8.954], [3.384, 8.317, -8.955], [3.386, 5.226, -8.954], [6.769, 5.225, -8.953], [1.693, 1.692, -7.822], [5.078, 1.692, -7.822], [1.692, 8.399, -7.737], [1.694, 5.139, -7.738], [5.078, 5.138, -7.737], [5.076, 8.398, -7.737], [5.078, 10.15, -6.599], [1.693, 10.15, -6.599], [1.693, 3.388, -6.598], [5.078, 3.388, -6.598], [1.693, 6.77, -6.493], [5.078, 6.77, -6.493], [3.385, 0.005, -5.402], [3.385, 3.382, -5.402], [3.385, 6.77, -5.341], [0.001, 0.005, -5.402], [0.0, 3.382, -5.402], [0.0, 6.77, -5.341], [3.385, 1.693, -4.196], [3.385, 5.069, -4.18], [3.385, 8.471, -4.18], [0.001, 1.693, -4.196], [0.001, 5.069, -4.18], [0.0, 8.471, -4.18], [5.077, 8.461, -2.992], [5.077, 1.692, -2.992], [5.077, 5.077, -2.992], [1.692, 8.461, -2.992], [1.692, 1.692, -2.992], [1.692, 5.077, -2.992], [5.077, 0.0, -1.795], [5.077, 3.384, -1.795], [5.077, 6.769, -1.795], [1.692, 0.0, -1.795], [1.692, 3.384, -1.795], [1.692, 6.769, -1.795], [0.0, 6.769, -0.598], [0.0, 0.0, -0.598], [0.0, 3.384, -0.598], [3.384, 6.769, -0.598], [3.384, 0.0, -0.598], [3.384, 3.384, -0.598], [0.0, 8.461, 0.598], [0.0, 1.692, 0.598], [0.0, 5.077, 0.598], [3.384, 8.461, 0.598], [3.384, 1.692, 0.598], [3.384, 5.077, 0.598], [1.692, 5.077, 1.795], [1.692, 8.461, 1.795], [1.692, 1.692, 1.795], [5.077, 5.077, 1.795], [5.077, 8.461, 1.795], [5.077, 1.692, 1.795], [1.692, 6.769, 2.992], [1.692, 0.0, 2.992], [1.692, 3.384, 2.992], [5.077, 6.769, 2.992], [5.077, 0.0, 2.992], [5.077, 3.384, 2.992], [3.382, 3.366, 4.172], [3.382, 6.775, 4.186], [3.383, 0.007, 4.2], [0.003, 3.36, 4.162], [0.0, 6.792, 4.178], [-0.0, 0.0, 4.213], [3.386, 5.054, 5.318], [3.38, 8.476, 5.409], [3.369, 1.698, 5.412], [0.014, 5.068, 5.263], [0.007, 8.471, 5.452], [-0.006, 1.696, 5.42], [5.126, 5.043, 6.413], [1.659, 5.071, 6.443], [5.051, 1.696, 6.612], [1.685, 1.698, 6.634], [5.036, 8.473, 6.642], [1.729, 8.485, 6.668], [5.157, 6.637, 7.663], [1.717, 6.673, 7.715], [5.139, 3.456, 7.756], [1.641, 3.468, 7.773], [5.049, 0.053, 7.914], [1.662, 0.044, 7.929], [3.405, 4.154, 8.646], [3.43, 5.862, 8.748], [0.026, 6.597, 8.873], [6.761, 3.483, 9.097], [6.712, 0.012, 9.164], [3.332, 0.315, 9.158], [3.761, 8.061, 9.579], [6.749, 8.221, 10.085], [1.547, 1.845, 10.195], [5.103, 1.915, 10.218], [1.613, 5.358, 10.259], [5.191, 5.311, 10.297], [3.412, 10.013, 11.238], [3.261, 3.505, 11.586], [6.128, 9.57, 12.138], [0.074, 5.896, 12.408], [0.079, 2.024, 12.428], [2.555, 7.664, 12.871], [4.954, 3.964, 13.548], [2.68, 1.098, 13.646], [1.468, 4.074, 13.684], [1.034, 9.138, 14.497], [4.508, 9.256, 14.258], [5.88, 6.924, 14.559], [6.126, 1.201, 14.759], [3.277, 5.831, 14.983], [6.332, 8.731, 16.778], [6.445, 3.548, 16.592], [3.043, 8.48, 16.302], [3.125, 3.39, 16.3], [4.681, 1.004, 17.475], [4.746, 6.032, 17.46], [1.329, 0.965, 17.302], [1.329, 6.01, 17.264], [4.663, 8.543, 19.361], [4.72, 3.533, 19.313], [1.386, 8.518, 19.283], [1.383, 3.541, 19.253], [3.009, 0.981, 20.128], [3.032, 6.016, 20.33], [6.428, 0.947, 20.087], [6.427, 6.022, 20.297]]}, "structure_relaxed_in_r2scan": {"lattice_angstrom": [[6.769, 0.0, 0.0], [0.0, 10.154, 0.0], [-2.029, 4.337, 35.388]], "species": ["Sc", "Sc", "Sc", "Sc", "As", "As", "Sc", "Sc", "Sc", "Sc", "Sc", "Sc", "Sc", "Sc", "As", "As", "As", "As", "As", "As", "B", "B", "B", "B", "B", "B", "As", "As", "As", "As", "As", "As", "B", "B", "B", "B", "B", "B", "As", "As", "As", "As", "As", "As", "B", "B", "B", "B", "B", "B", "As", "As", "As", "As", "As", "As", "B", "B", "B", "B", "B", "B", "As", "As", "As", "As", "As", "As", "B", "B", "B", "B", "B", "B", "As", "As", "As", "As", "As", "As", "B", "B", "B", "B", "B", "B", "As", "As", "As", "As", "As", "As", "B", "B", "B", "B", "B", "B", "As", "As", "As", "As", "As", "As", "B", "B", "B", "B", "B", "B", "Sc", "As", "Sc", "Sc", "Sc", "Sc", "As", "As", "Sc", "As", "As", "Sc", "Sc", "Sc", "Sc", "As", "As", "Sc", "Sc", "As", "Sc", "Sc", "Sc", "Sc", "Sc", "Sc", "Sc", "Sc", "Sc", "Sc", "Sc", "Sc", "Sc", "Sc", "Sc", "Sc"], "cartesian_positions_angstrom": [[5.088, 9.117, -13.165], [5.06, 4.427, -13.167], [1.69, 4.412, -13.137], [1.714, 9.124, -13.16], [0.008, 6.768, -12.976], [3.373, 6.768, -12.964], [3.377, 1.694, -12.238], [0.017, 1.698, -12.245], [5.076, 6.771, -10.8], [1.686, 6.769, -10.783], [5.078, 9.975, -10.144], [5.076, 3.566, -10.142], [1.692, 9.977, -10.131], [1.694, 3.56, -10.115], [6.765, 1.692, -9.154], [3.39, 1.691, -9.152], [6.767, 8.317, -8.98], [3.386, 8.317, -8.982], [3.388, 5.225, -8.98], [6.766, 5.224, -8.98], [1.692, 1.692, -7.863], [5.077, 1.691, -7.858], [1.692, 8.423, -7.747], [1.693, 5.118, -7.747], [5.077, 5.118, -7.743], [5.077, 8.422, -7.745], [5.077, 10.158, -6.607], [1.693, 10.159, -6.609], [1.693, 3.38, -6.61], [5.077, 3.38, -6.608], [1.692, 6.77, -6.53], [5.077, 6.77, -6.528], [3.385, 0.01, -5.401], [3.385, 3.375, -5.402], [3.384, 6.77, -5.353], [0.0, 0.01, -5.401], [0.0, 3.376, -5.402], [0.0, 6.77, -5.353], [3.384, 1.693, -4.195], [3.384, 5.068, -4.187], [3.384, 8.47, -4.186], [0.0, 1.693, -4.195], [0.0, 5.068, -4.187], [0.0, 8.47, -4.186], [5.077, 8.461, -2.992], [5.077, 1.692, -2.992], [5.077, 5.077, -2.992], [1.692, 8.461, -2.992], [1.692, 1.692, -2.992], [1.692, 5.077, -2.992], [5.077, 0.0, -1.795], [5.077, 3.384, -1.795], [5.077, 6.769, -1.795], [1.692, 0.0, -1.795], [1.692, 3.384, -1.795], [1.692, 6.769, -1.795], [0.0, 6.769, -0.598], [0.0, 0.0, -0.598], [0.0, 3.384, -0.598], [3.384, 6.769, -0.598], [3.384, 0.0, -0.598], [3.384, 3.384, -0.598], [0.0, 8.461, 0.598], [0.0, 1.692, 0.598], [0.0, 5.077, 0.598], [3.384, 8.461, 0.598], [3.384, 1.692, 0.598], [3.384, 5.077, 0.598], [1.692, 5.077, 1.795], [1.692, 8.461, 1.795], [1.692, 1.692, 1.795], [5.077, 5.077, 1.795], [5.077, 8.461, 1.795], [5.077, 1.692, 1.795], [1.692, 6.769, 2.992], [1.692, 0.0, 2.992], [1.692, 3.384, 2.992], [5.077, 6.769, 2.992], [5.077, 0.0, 2.992], [5.077, 3.384, 2.992], [3.383, 3.363, 4.18], [3.382, 6.776, 4.194], [3.384, 0.004, 4.205], [0.002, 3.356, 4.162], [0.002, 6.797, 4.175], [0.002, 0.006, 4.216], [3.385, 5.052, 5.336], [3.382, 8.477, 5.426], [3.373, 1.688, 5.425], [0.016, 5.066, 5.268], [0.008, 8.474, 5.446], [-0.002, 1.699, 5.432], [5.133, 5.038, 6.425], [1.654, 5.061, 6.463], [5.056, 1.699, 6.633], [1.69, 1.697, 6.652], [5.054, 8.478, 6.65], [1.717, 8.481, 6.674], [5.151, 6.641, 7.661], [1.714, 6.665, 7.722], [5.123, 3.468, 7.759], [1.659, 3.47, 7.789], [5.063, 0.048, 7.94], [1.661, 0.039, 7.945], [3.408, 4.172, 8.725], [3.442, 5.934, 8.773], [0.022, 6.579, 8.932], [6.748, 3.444, 9.105], [6.729, 0.008, 9.228], [3.335, 0.241, 9.16], [3.992, 8.053, 9.767], [6.859, 8.233, 10.165], [1.48, 1.889, 10.233], [5.098, 1.948, 10.233], [1.644, 5.4, 10.303], [5.234, 5.25, 10.311], [3.408, 10.049, 11.26], [3.24, 3.51, 11.643], [6.122, 9.657, 12.156], [0.058, 5.882, 12.429], [0.004, 2.092, 12.498], [2.435, 7.69, 12.891], [4.939, 4.047, 13.544], [2.585, 1.086, 13.654], [1.498, 4.109, 13.71], [0.957, 9.19, 14.511], [4.408, 9.235, 14.157], [5.832, 7.011, 14.535], [5.966, 1.176, 14.828], [3.262, 5.858, 15.023], [6.327, 8.743, 16.842], [6.452, 3.546, 16.61], [3.043, 8.549, 16.309], [3.143, 3.352, 16.305], [4.7, 1.024, 17.583], [4.768, 6.047, 17.473], [1.319, 0.96, 17.308], [1.343, 6.017, 17.284], [4.652, 8.516, 19.389], [4.729, 3.556, 19.332], [1.415, 8.492, 19.283], [1.412, 3.537, 19.264], [3.032, 0.979, 20.153], [3.051, 6.013, 20.374], [6.432, 0.934, 20.128], [6.44, 6.034, 20.332]]}}], "notes_on_the_results": {"notes": ["in cell 1 the two interfaces together are rich in the semiconductor's anions, as the search could choose among a face's endings and add atoms; a real contact with fewer to draw on could have another barrier", "in its cell the two crystals have mixed, so the interface isn't abrupt: the barrier there is that of the mixed layer found, and not of the contact's own crystal and face, and the interface energy includes the heat of that reaction, as far as this thin cell and short search let it go", "the search could add or remove atoms at the chemical potentials given, as if from a reservoir, and the interface energy includes what that gained; had the two crystals been their only source, with pure elements left over, the same cells would give −2.65 J/m², or less if those elements reacted in turn"]}, "run_times": ["structure search with the learned potential PET-MAD (146 atoms): 866 s on 16 vCPUs (AMD EPYC).", "r²SCAN relaxation in our DFT code (146 atoms): 182 s on 16 vCPUs (AMD EPYC).", "r²SCAN single point in our DFT code (146 atoms): 860 s on 16 vCPUs (AMD EPYC)."]}